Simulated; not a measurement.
{"formula": "Hg2BeTe3", "space_group": "Cmc2_1", "property": "point defect", "of": {"defect": "interstitial H"}, "method": {"name": "HSE06 supercell at one k-point, with the atoms held where r²SCAN+rVV10 left them after a search in PBEsol, and corrected for its size", "program": "VASP 6.6.1, with our DFT code for the band gap and the permittivities, and pydefect 0.10.1 for the correction", "known_error": "Hydrogen's levels were 0.09 eV from measured ones on average in eight semiconductors."}, "notes": ["Charges from +1 to −1 were calculated, in a supercell of 48 atoms whose images lie 10.5 Å apart. There, at one mean-value k-point, away from Γ, VASP relaxed twelve defect structures with PBEsol, and then, with r²SCAN+rVV10, the best at each charge that the defect held. A relaxation stops, often at its first step in the second functional, once it is predicted to gain under 4 meV more in the first or 8 meV in the second, and that gain is counted. One that runs out of steps may have up to 50 meV left. The size correction (after Kumagai and Oba) uses a static permittivity of 15.8 to 15.9 by axis.", "Only its likeliest places were calculated, so a lower one may have been missed. Only the nearest neighbours are listed, so longer bonds may be left out.", "The remaining notes are on the crystal's structure and ground state.", "Without spin–orbit coupling, a narrow gap in r²SCAN+rVV10 of a compound of Sb, Te, Hg or Tl can be too wide as well as too narrow.", "With spin–orbit coupling a gap in r²SCAN+rVV10 is usually too narrow, so it needn't be nearer the real one than the gap without."], "values": {"host_band_gap_eV": 1.22, "stable_charges": [1, -1], "transition_levels": [{"charges": "+1/-1", "above_valence_band_eV": 0.79, "below_conduction_band_eV": 0.43}]}, "structure": {"cell": {"a": 13.102, "b": 7.596, "c": 7.195}, "sites": [["Hg", "8b", 0.1584, 0.1696, 0], ["Be", "4a", 0, 0.3459, 0.494], ["Te", "4a", 0, 0.3686, 0.8377], ["Te", "8b", 0.1506, 0.1866, 0.391]], "relaxed_in": "r²SCAN+rVV10", "starting_structure": "a calculated one from the Open Quantum Materials Database"}, "ground_state": {"method": "r²SCAN+rVV10", "program": "our DFT code", "energy_above_hull_meV_per_atom": 13, "magnetic_order": "none"}, "notes_on_the_results": {"notes": ["VASP then ran HSE06 on four of the defect's structures and on the perfect cell, with the atoms held. Those are the states that were stable in r²SCAN or might become so, and the hybrid hasn't tested any other charge. The valence-band top is the perfect cell's highest level, moved by r²SCAN's step from its k-point to the true top, and the gap of 1.2 eV is HSE06's by our DFT code. These values leave out spin–orbit coupling, which narrows the ground state's gap by 0.25 eV.", "As the Fermi level rises through the gap, the defect's charge goes from +1 to −1. (+1/−1) lies 0.79 eV above the valence-band top and 0.43 eV below the conduction-band bottom. It takes more than one electron at once (negative U), and there the charge 0 lies 0.42 eV higher by a hydrogen-like estimate.", "Counting from the valence-band top, the study from r²SCAN+rVV10's energies, in the same gap, has (+1/−1) at 0.66 eV.", "At a charge of +1, it has 1 Te at 1.70 Å, and one Hg atom has moved 0.8 Å away from it. At a charge of −1, it has 1 Be at 1.36 Å, and one Be atom has moved 1.3 Å towards it."]}, "run_times": {"this_property": ["Our DFT code, r²SCAN single point, 2 runs (12 atoms): 13 s (36 k-points) and 36 s (120 k-points) on 4 vCPUs (AMD EPYC).", "Our DFT code, r²SCAN single point with band energies (12 atoms, 72 k-points, bands at 76 k-points): 22 s on 16 vCPUs (Intel Xeon).", "Our DFT code, r²SCAN single point with band energies, 2 runs (12 atoms, bands at 4 k-points): 16 s (64 k-points) and 22 s (72 k-points) on 4 vCPUs.", "Our DFT code, HSE06 single point with band energies (12 atoms, 48 k-points, bands at 1 k-point): 4.3 min on 16 vCPUs (AMD EPYC).", "Our DFT code, r²SCAN DFPT Γ-point phonons, permittivity and Born charges with their ground state (12 atoms, 72 k-points, further k-points of its own for the field's response): 1.9 min on 16 vCPUs (AMD EPYC).", "pydefect, finite-size charge corrections, 18 runs: 2 to 4 s each on 4 vCPUs, summing to 45 s.", "Its runs, timed or not, include those on the perfect crystal, and the semilocal search for the defect's structures."]}}